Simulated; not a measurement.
{"material": "Pb(001) on NbSi₂(11−21) (C40 structure)", "family": "metal films on silicides and a germanide", "design": {"metal": "Pb(001)", "substrate": "NbSi2(11-21)"}, "interface": "Pb(001) on NbSi₂(11−21) (C40 structure)", "metal_structure": "fcc", "model": "A clean film on a clean face, at 0 K. It is strained to a common cell with at least six of its atoms to a layer, and never to a smaller one or a multiple of that, even where the two lattices match, so it usually meets the face at many different sites. The work of adhesion is the work to part them, or twice the metal's surface energy if that is less. The contact angle follows from it by the Young–Dupré equation.", "method": "r²SCAN+rVV10 with PAW at 450 eV, in the DFT code. The learned potential PET-MAD searched for the face's reconstruction and the film's placing, and DFT relaxed the lowest that it found, with the ceramic's lower half held and the film's outer layers rigid. There is no dipole correction. Each material's crystal and surface energy, and an insulator's band edges, were calculated once beforehand, and aren't among this design's timed runs.", "check_against_measurements": {"summary": "No measurement of wetting was found for these crystals, so the values are unchecked. On insulating oxides and halides, the same method's changes were 0.73 J/m² off, against 0.84 for predicting none.", "properties": {}}, "known_limit": "The work to part is the strained film's, while the metal's surface energy is the unstrained one. The contact angle, the cap on the work of adhesion and any interface energy therefore mix the two, and may be biased where the strain changes the film's area by over 5%, as it does in this cell. The size of that bias wasn't calculated.", "warnings": ["To fit the cell, the film is strained by over 7% in one direction, far more than a thick film would hold. The work to part is that strained film's, while the metal's surface energy, which sets the contact angle and caps the work of adhesion, is the unstrained one."], "work_of_adhesion_J_per_m2": 0.93, "work_to_part_J_per_m2": 1.38, "work_to_part_before_sides_relax_J_per_m2": 1.64, "work_to_part_by_PET_MAD_J_per_m2": 1.16, "given_back_as_sides_relax_J_per_m2": {"film": 0.19, "ceramic": 0.07}, "contact_angle_degrees": 0, "metal_surface_energy_J_per_m2": 0.47, "ceramic_surface_energy_mean_of_both_faces_J_per_m2": 2.28, "first_layer_above_highest_ceramic_atom_angstrom": 2.25, "first_layer_to_nearest_ceramic_atom": {"Pb–Si": {"least_angstrom": 2.77, "mean_angstrom": 3.09, "film_atoms": 10, "film_atoms_near_the_least": 6, "near_means_within_angstrom": 0.35}, "Pb–Nb": {"least_angstrom": 3.0, "mean_angstrom": 3.2, "film_atoms": 10, "film_atoms_near_the_least": 8, "near_means_within_angstrom": 0.35}}, "in_the_top_angstrom_of_a_cell_of_the_bare_face": "6 Si and 3 Nb", "area_angstrom2": 116.0, "film_principal_strains": [0.0392, -0.0904], "angle_as_laid_between_film_shortest_in_plane_bond_and_face_shortest_repeat_degrees": 23.9, "k_mesh": [3, 2, 1], "crystals": ["NbSi₂ is indexed in P6222, with a = 4.783 Å, c = 6.579 Å, as DFT relaxed it. It started from the Crystallography Open Database's entry 1532204, which PET-MAD relaxed first."], "structure_relaxed_by_PET_MAD": {"cell_angstrom": [[8.134, 0.0, 0.0], [-0.305, 14.26, 0.0], [0.0, 0.0, 28.765]], "elements": ["Si", "Si", "Nb", "Nb", "Si", "Si", "Si", "Si", "Si", "Si", "Nb", "Nb", "Si", "Si", "Nb", "Nb", "Si", "Si", "Si", "Si", "Nb", "Nb", "Si", "Si", "Si", "Si", "Si", "Si", "Nb", "Nb", "Si", "Si", "Nb", "Nb", "Si", "Si", "Si", "Si", "Nb", "Nb", "Si", "Si", "Si", "Si", "Si", "Si", "Nb", "Nb", "Si", "Si", "Nb", "Nb", "Si", "Si", "Si", "Si", "Nb", "Nb", "Si", "Si", "Nb", "Nb", "Si", "Si", "Si", "Si", "Si", "Si", "Nb", "Nb", "Si", "Si", "Pb", "Pb", "Pb", "Pb", "Pb", "Pb", "Pb", "Pb", "Pb", "Pb", "Pb", "Pb", "Pb", "Pb", "Pb", "Pb", "Pb", "Pb", "Pb", "Pb", "Pb", "Pb", "Pb", "Pb", "Pb", "Pb", "Pb", "Pb", "Pb", "Pb", "Pb", "Pb", "Pb", "Pb", "Pb", "Pb", "Pb", "Pb", "Pb", "Pb"], "positions_angstrom": [[1.046, 4.636, 5.5], [4.961, 11.766, 5.5], [7.816, 7.033, 5.618], [3.596, 14.163, 5.618], [2.636, 2.264, 5.646], [6.551, 9.394, 5.646], [4.183, 4.312, 5.845], [-0.036, 11.442, 5.845], [5.725, 1.698, 5.892], [1.506, 8.829, 5.892], [2.772, 6.521, 5.936], [6.687, 13.651, 5.936], [6.77, 4.823, 6.196], [2.55, 11.953, 6.196], [0.046, 2.428, 6.349], [3.961, 9.558, 6.349], [1.386, 0.116, 6.238], [5.301, 7.246, 6.238], [3.864, 1.526, 7.702], [7.779, 8.656, 7.702], [2.472, 3.879, 7.78], [6.386, 11.01, 7.78], [1.094, 6.215, 7.817], [5.008, 13.345, 7.817], [7.091, 0.904, 8.132], [2.872, 8.034, 8.132], [4.212, 5.809, 8.062], [-0.007, 12.939, 8.062], [5.675, 3.388, 8.029], [1.456, 10.518, 8.029], [1.406, 1.596, 8.445], [5.321, 8.727, 8.445], [6.728, 6.388, 8.499], [2.508, 13.518, 8.499], [-0.0, 4.05, 8.552], [3.915, 11.18, 8.552], [2.454, 5.503, 9.956], [6.374, 12.621, 9.957], [5.288, 0.742, 10.016], [1.062, 7.862, 10.003], [3.94, 3.091, 10.044], [7.856, 10.226, 10.047], [5.692, 4.903, 10.366], [1.479, 12.042, 10.35], [7.033, 2.65, 10.409], [2.814, 9.785, 10.348], [0.324, 0.205, 10.41], [4.24, 7.338, 10.419], [-0.009, 5.586, 10.739], [3.916, 12.73, 10.695], [1.409, 3.237, 10.741], [5.313, 10.356, 10.747], [2.809, 0.904, 10.831], [6.724, 8.025, 10.839], [5.227, 2.393, 12.194], [1.082, 9.502, 12.12], [3.881, 4.701, 12.19], [7.849, 11.838, 12.223], [2.48, 7.078, 12.297], [6.39, 14.187, 12.266], [7.088, 4.162, 12.667], [2.86, 11.335, 12.57], [0.292, 1.803, 12.622], [4.091, 8.996, 12.65], [5.698, 6.504, 12.586], [1.46, 13.688, 12.613], [2.81, 2.364, 12.925], [6.774, 9.561, 12.826], [4.226, 0.081, 12.962], [0.002, 7.274, 13.016], [1.417, 4.919, 12.92], [5.362, 12.027, 12.882], [4.261, 4.557, 15.16], [0.954, 2.911, 15.273], [6.024, 1.668, 15.002], [2.242, 7.258, 15.448], [7.409, 5.715, 15.589], [4.058, 11.572, 15.445], [0.898, 10.202, 14.926], [5.59, 8.393, 15.061], [2.429, 14.341, 15.618], [7.322, 13.008, 15.199], [6.788, 3.604, 18.191], [3.721, 2.385, 17.729], [0.302, 0.784, 18.047], [5.03, 6.432, 17.994], [1.801, 5.063, 17.985], [6.546, 10.776, 17.754], [3.296, 9.295, 18.042], [0.107, 7.975, 18.156], [4.908, 13.672, 18.09], [1.555, 12.122, 17.975], [4.305, 4.328, 20.788], [1.082, 2.902, 20.788], [5.993, 1.476, 20.788], [2.618, 7.18, 20.788], [7.529, 5.754, 20.788], [4.153, 11.458, 20.788], [0.93, 10.032, 20.788], [5.841, 8.606, 20.788], [2.465, 14.31, 20.788], [7.376, 12.884, 20.788], [6.761, 3.615, 23.265], [3.538, 2.189, 23.265], [0.314, 0.763, 23.265], [5.073, 6.467, 23.265], [1.85, 5.041, 23.265], [6.609, 10.745, 23.265], [3.385, 9.319, 23.265], [0.162, 7.893, 23.265], [4.921, 13.597, 23.265], [1.698, 12.171, 23.265]]}, "structure_relaxed_by_DFT": {"cell_angstrom": [[8.134, 0.0, 0.0], [-0.305, 14.26, 0.0], [0.0, 0.0, 28.765]], "elements": ["Si", "Si", "Nb", "Nb", "Si", "Si", "Si", "Si", "Si", "Si", "Nb", "Nb", "Si", "Si", "Nb", "Nb", "Si", "Si", "Si", "Si", "Nb", "Nb", "Si", "Si", "Si", "Si", "Si", "Si", "Nb", "Nb", "Si", "Si", "Nb", "Nb", "Si", "Si", "Si", "Si", "Nb", "Nb", "Si", "Si", "Si", "Si", "Si", "Si", "Nb", "Nb", "Si", "Si", "Nb", "Nb", "Si", "Si", "Si", "Si", "Nb", "Nb", "Si", "Si", "Nb", "Nb", "Si", "Si", "Si", "Si", "Si", "Si", "Nb", "Nb", "Si", "Si", "Pb", "Pb", "Pb", "Pb", "Pb", "Pb", "Pb", "Pb", "Pb", "Pb", "Pb", "Pb", "Pb", "Pb", "Pb", "Pb", "Pb", "Pb", "Pb", "Pb", "Pb", "Pb", "Pb", "Pb", "Pb", "Pb", "Pb", "Pb", "Pb", "Pb", "Pb", "Pb", "Pb", "Pb", "Pb", "Pb", "Pb", "Pb", "Pb", "Pb"], "positions_angstrom": [[1.046, 4.636, 5.5], [4.961, 11.766, 5.5], [7.816, 7.033, 5.618], [3.596, 14.163, 5.618], [2.636, 2.264, 5.646], [6.551, 9.394, 5.646], [4.183, 4.312, 5.845], [-0.036, 11.442, 5.845], [5.725, 1.698, 5.892], [1.506, 8.829, 5.892], [2.772, 6.521, 5.936], [6.687, 13.651, 5.936], [6.77, 4.823, 6.196], [2.55, 11.953, 6.196], [0.046, 2.428, 6.349], [3.961, 9.558, 6.349], [1.386, 0.116, 6.238], [5.301, 7.246, 6.238], [3.864, 1.526, 7.702], [7.779, 8.656, 7.702], [2.472, 3.879, 7.78], [6.386, 11.01, 7.78], [1.094, 6.215, 7.817], [5.008, 13.345, 7.817], [7.091, 0.904, 8.132], [2.872, 8.034, 8.132], [4.212, 5.809, 8.062], [-0.007, 12.939, 8.062], [5.675, 3.388, 8.029], [1.456, 10.518, 8.029], [1.406, 1.596, 8.445], [5.321, 8.727, 8.445], [6.728, 6.388, 8.499], [2.508, 13.518, 8.499], [0.0, 4.05, 8.552], [3.915, 11.18, 8.552], [2.438, 5.502, 9.963], [6.369, 12.622, 9.964], [5.286, 0.738, 10.008], [1.058, 7.861, 9.996], [3.924, 3.103, 10.025], [7.84, 10.229, 10.032], [5.709, 4.904, 10.39], [1.484, 12.03, 10.366], [7.024, 2.648, 10.421], [2.811, 9.78, 10.375], [0.315, 0.206, 10.422], [4.23, 7.335, 10.444], [-0.006, 5.582, 10.725], [3.918, 12.716, 10.675], [1.405, 3.236, 10.738], [5.312, 10.364, 10.746], [2.806, 0.889, 10.799], [6.716, 8.007, 10.834], [5.201, 2.406, 12.171], [1.055, 9.503, 12.134], [3.852, 4.698, 12.173], [7.816, 11.845, 12.202], [2.44, 7.085, 12.279], [6.377, 14.189, 12.266], [7.087, 4.179, 12.661], [2.859, 11.352, 12.578], [0.298, 1.809, 12.632], [4.091, 9.005, 12.678], [5.668, 6.507, 12.631], [1.445, 13.69, 12.617], [2.801, 2.329, 12.899], [6.792, 9.538, 12.821], [4.223, 0.07, 12.919], [-0.002, 7.25, 12.991], [1.401, 4.91, 12.924], [5.354, 12.022, 12.882], [4.229, 4.562, 15.163], [0.962, 2.946, 15.316], [6.081, 1.685, 14.873], [2.257, 7.295, 15.332], [7.379, 5.74, 15.526], [4.115, 11.594, 15.437], [0.92, 10.254, 14.939], [5.632, 8.412, 15.076], [2.514, 14.403, 15.566], [7.398, 13.041, 15.141], [6.787, 3.627, 18.096], [3.737, 2.407, 17.707], [0.281, 0.813, 18.01], [5.012, 6.421, 17.965], [1.812, 5.082, 17.837], [6.576, 10.778, 17.788], [3.23, 9.29, 17.931], [0.09, 7.936, 18.101], [4.894, 13.692, 18.045], [1.549, 12.157, 17.864], [4.309, 4.337, 20.661], [1.086, 2.911, 20.661], [5.997, 1.485, 20.661], [2.621, 7.189, 20.661], [7.532, 5.763, 20.661], [4.157, 11.468, 20.661], [0.933, 10.042, 20.661], [5.844, 8.615, 20.661], [2.469, 14.32, 20.661], [7.38, 12.894, 20.661], [6.764, 3.624, 23.138], [3.541, 2.198, 23.138], [0.318, 0.772, 23.138], [5.077, 6.476, 23.138], [1.854, 5.05, 23.138], [6.612, 10.754, 23.138], [3.389, 9.328, 23.138], [0.166, 7.902, 23.138], [4.924, 13.606, 23.138], [1.701, 12.18, 23.138]]}, "work_of_adhesion_is_capped": "The calculated work to part is larger than the metal's own work of cohesion, so the work of adhesion is the latter. The work to part is the interface's, and a margin of under about 0.1 J/m² doesn't settle which would break first.", "run_times": ["search of a film's placings with PET-MAD (112 atoms): 118 s on 16 vCPUs (AMD EPYC).", "r²SCAN+rVV10 relaxation of a slab, 5 runs (40 to 112 atoms): 31 to 225 s each on 16 vCPUs (AMD EPYC)."]}